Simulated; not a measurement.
{"formula": "SbTe3", "space_group": "C2/m", "property": "Bader charges", "method": {"name": "r²SCAN+rVV10, with Bader's analysis of the density", "program": "our DFT code", "known_error": "In our tests on over 100 crystals, our DFT code's and VASP's mean charges of an element differed by 0.01 e in the median, and by about 0.3 e at most, in perchlorates, where our DFT code's match a calculation with all the electrons."}, "notes": ["Sites are numbered by element in the order of the structure's list, and are given only where an element's atoms differ by 0.05 e or more.", "A Bader charge is not an oxidation state: in a salt it's usually smaller, and in an alloy it also counts how the atoms share the space.", "Our own script averages the atoms' charges, and gives any maximum of the density on a bond between two like atoms of a non-metal or metalloid to those atoms.", "Electrons between the atoms, as in an electride, count as an atom's unless the density has a maximum there.", "The values leave out spin–orbit coupling."], "structure": {"cell": {"a": 7.649, "b": 4.386, "c": 7.854, "beta": 108.38}, "sites": [["Sb", "2a", 0, 0, 0], ["Te", "2d", 0, 0.5, 0.5], ["Te", "4i", 0.2548, 0, 0.7616]], "relaxed_in": "r²SCAN+rVV10", "starting_structure": "a calculated one from the Alexandria database"}, "values": {"mean_charges_e": {"Sb": 0.31, "Te": -0.1}, "charges_of_unlike_sites_e": {"Te1": -0.05, "Te2": -0.13}, "mean_basin_volumes_Å3": {"Sb": 28.0, "Te": 32.3}}, "ground_state": {"method": "r²SCAN+rVV10", "program": "our DFT code", "energy_above_hull_meV_per_atom": 111, "magnetic_order": "none"}, "notes_on_the_results": {"notes": ["The remaining notes are on the crystal's structure and ground state.", "The crystal's structure is within 0.1 Å of space group R-3m."]}, "run_times": {"this_property": ["Our DFT code, r²SCAN+rVV10 single point with Bader charges (4 atoms, 1,800 k-points): 14 s on 16 vCPUs (AMD EPYC)."]}}